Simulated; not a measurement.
{"formula": "ScMgZr2", "space_group": "P4/mmm", "property": "relaxed structure and formation energy", "method": {"name": "r²SCAN", "program": "dft", "known_error": "On alloys and other crystals with few anions or none in our tests, it missed measured formation enthalpies by 0.05 eV per atom and volumes by 1.5% on average. Its competing phases and elements may have used any of our builds. Put on one zero, their energies agreed within 0.13 meV per atom in nine of ten, but about one magnetic run in fifty ended in another state."}, "notes": ["A learned potential took the relaxation's first steps, and DFT finished it. No distortion of lower symmetry was looked for, except any that an order of spins or orbitals brings, so the crystal may be unstable against one.", "The hull is built from a list of measured and predicted phases of these elements, in the same method. Most of those were relaxed by a learned potential and then loosely by DFT, which in a few left the potential's cell as it was.", "In our tests the cohesive energies of 22 transition metals missed by 0.4 eV per atom on average, and a compound carries its elements' errors in proportion.", "The states at the Fermi level are averaged over about 0.1 eV.", "The formation energy is relative to hcp Sc (ferromagnetic in r²SCAN, unlike the real metal; the moments lower that metal by about 40 meV per Sc atom), hcp Mg and ω-Zr (lower in r²SCAN than its usual form).", "Our list of phases has no other structure of this formula, so none was compared."], "caution": "Some of these results are doubtful; see the notes after them.", "structure": {"cell": {"a": 3.171, "c": 9.163}, "sites": [["Sc", "1a", 0, 0, 0], ["Mg", "1b", 0, 0, 0.5], ["Zr", "2h", 0.5, 0.5, 0.2494]], "relaxed_in": "r²SCAN", "before_relaxation": {"source": "a calculated one from the Alexandria database", "space_group": "P4/mmm", "cell": {"a": 3.171, "c": 9.093}, "sites": [["Sc", "1a", 0, 0, 0], ["Mg", "1b", 0, 0, 0.5], ["Zr", "2h", 0.5, 0.5, 0.2478]]}}, "values": {"formation_energy_eV_per_atom": 0.055, "energy_above_hull_meV_per_atom": 92, "cohesive_energy_eV_per_atom": 4.22, "band_gap_eV": 0.0, "states_at_fermi_level_per_eV_per_atom": 1.27, "unenhanced_sommerfeld_coefficient_mJ_per_K2_per_mol_of_atoms": 2.99, "density_g_per_cm3": 4.54, "volume_Å3_per_atom": 23.03, "magnetic_order": "none", "list_of_orders": [{"order": "parallel spins", "energy_meV_per_magnetic_atom": -0.4}, {"order": "no moments", "energy_meV_per_magnetic_atom": 0}], "dimensions_of_bonding": 3, "is_polar": false, "nearest_neighbours_Å": {"Mg–Mg": 3.17, "Sc–Sc": 3.17, "Zr–Zr": 3.17}, "neighbours": {"Sc": "4 Sc at 3.17 Å and 8 Zr at 3.20 Å [cuboctahedron]", "Mg": "4 Mg at 3.17 Å and 8 Zr at 3.21 Å [cuboctahedron]", "Zr": "4 Zr at 3.17 Å, 4 Sc at 3.20 Å and 4 Mg at 3.21 Å [cuboctahedron]"}, "lowest_mixture_of_other_formulas": [{"formula": "ScZr8", "space_group": "P6/mmm", "share_of_atoms": 0.391, "formation_energy_eV_per_atom": -0.02, "structure_is_by_analogy": true}, {"formula": "ScMg2Zr", "space_group": "P4mm", "share_of_atoms": 0.391, "formation_energy_eV_per_atom": -0.057, "structure_is_from": "Alexandria"}, {"formula": "Sc2MgZr", "space_group": "P4/mmm", "share_of_atoms": 0.217, "formation_energy_eV_per_atom": -0.032, "structure_is_from": "OQMD"}], "energy_above_that_mixture_meV_per_atom": 92}, "notes_on_the_results": {"notes": ["This is the lowest state found from eight collinear starts. The list's distances and energies, per Zr, are from rougher runs with fewer k-points, on the structure relaxed from parallel spins. With the two compared states relaxed and with the full k-points, the lowest of them loses its moments."]}, "run_times": {"relaxation_and_ground_state": ["The learned potential PET-MAD, first guess at the structure, which DFT may not use (4 atoms): 13 s on 4 vCPUs (AMD EPYC).", "r²SCAN single point, 18 runs: from 8 s (4 atoms, 384 k-points, light settings) to 39 s (8 atoms, 200 k-points, spin-polarised, light settings) on 4 vCPUs (Intel Xeon), summing to 5.8 min.", "r²SCAN relaxation, 2 runs (4 atoms, 392 k-points, spin-polarised, 5 steps): 30 to 33 s each on 4 vCPUs (Intel Xeon).", "r²SCAN relaxation, 5 runs (4 atoms, 2,250 k-points, 5 steps): from 6 s to 34 s (spin-polarised) on 16 vCPUs, summing to 1.8 min.", "r²SCAN single point with band energies (4 atoms, 432 k-points, bands at 234 k-points): 16 s on 4 vCPUs (Intel Xeon).", "Together these used 57 vCPU-minutes."]}}